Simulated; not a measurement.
{"formula": "Cu2Au3Al2", "space_group": "Immm", "property": "Bader charges", "method": {"name": "r²SCAN, with Bader's analysis of the density", "program": "our DFT code", "known_error": "In our tests on over 100 crystals, our DFT code's and VASP's mean charges of an element differed by 0.01 e in the median, and by about 0.3 e at most, in perchlorates, where our DFT code's match a calculation with all the electrons."}, "notes": ["Sites are numbered by element in the order of the structure's list, and are given only where an element's atoms differ by 0.05 e or more.", "A Bader charge is not an oxidation state: in a salt it's usually smaller, and in an alloy it also counts how the atoms share the space.", "Our own script averages the atoms' charges, and gives any maximum of the density on a bond between two like atoms of a non-metal or metalloid to those atoms.", "Electrons between the atoms, as in an electride, count as an atom's unless the density has a maximum there.", "The values leave out spin–orbit coupling."], "values": {"mean_charges_e": {"Cu": -0.11, "Au": -1.01, "Al": 1.63}, "charges_of_unlike_sites_e": {"Au1": -0.81, "Au2": -1.11}, "mean_basin_volumes_Å3": {"Cu": 12.7, "Au": 21.2, "Al": 7.8}}, "structure": {"cell": {"a": 2.843, "b": 4.199, "c": 17.554}, "sites": [["Cu", "4i", 0, 0, 0.4328], ["Au", "2a", 0, 0, 0], ["Au", "4j", 0.5, 0, 0.3011], ["Al", "4j", 0.5, 0, 0.1412]], "relaxed_in": "r²SCAN", "starting_structure": "a calculated one from the Alexandria database"}, "ground_state": {"method": "r²SCAN", "program": "our DFT code", "energy_above_hull_meV_per_atom": 91, "magnetic_order": "none"}, "run_times": {"this_property": ["Our DFT code, r²SCAN single point with Bader charges (7 atoms, 960 k-points): 50 s on 4 vCPUs (Intel Xeon)."]}}